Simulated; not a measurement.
{"formula": "HoGa3", "space_group": "R-3m", "property": "Bader charges", "method": {"name": "r²SCAN, with Bader's analysis of the density", "program": "our DFT code", "known_error": "In our tests on ten compounds of lanthanides with 4f in the core, our DFT code's charge on the lanthanide was 0.03 to 0.08 e higher than VASP's, and no other element's differed by more."}, "notes": ["A Bader charge is not an oxidation state: in a salt it's usually smaller, and in an alloy it also counts how the atoms share the space.", "Our own script averages the atoms' charges, and gives any maximum of the density on a bond between two like atoms of a non-metal or metalloid to those atoms.", "Electrons between the atoms, as in an electride, count as an atom's unless the density has a maximum there.", "The remaining notes are on the crystal's structure and ground state.", "Ho is calculated as trivalent, with its 4f electrons held in the core, so their moment and levels are left out. Its PAW file is pslibrary's, regenerated with an added f projector that was set by agreement with VASP."], "caution": "The crystal's structure or ground state is in some doubt; see the notes after the results.", "values": {"mean_charges_e": {"Ho": 1.4, "Ga": -0.47}, "mean_basin_volumes_Å3": {"Ho": 16.2, "Ga": 19.5}}, "structure": {"cell": {"a": 6.088, "c": 34.95}, "sites": [["Ho", "3a", 0, 0, 0], ["Ho", "6c", 0, 0, 0.1292], ["Ho", "6c", 0, 0, 0.4005], ["Ga", "9e", 0.5, 0, 0], ["Ga", "18h", 0.1452, 0.8548, 0.7327], ["Ga", "18h", 0.1639, 0.8361, 0.1989]], "relaxed_in": "r²SCAN", "starting_structure": "a calculated one from the Materials Project"}, "ground_state": {"method": "r²SCAN", "program": "our DFT code", "energy_above_hull_meV_per_atom": 12, "magnetic_order_without_4f_moments": "none"}, "notes_on_the_results": {"notes": ["The remaining notes are on the crystal's structure and ground state.", "The crystal lies 12 meV per atom above another structure of this formula, one from the Materials Project in space group P6_3/mmc."]}, "run_times": {"this_property": ["Our DFT code, r²SCAN single point with Bader charges (20 atoms, 256 k-points): 14 s on 16 vCPUs (AMD EPYC)."]}}